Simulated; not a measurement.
{"formula": "MgVI6", "space_group": "R-3m", "property": "magnetic ground state among collinear orders", "method": {"name": "r²SCAN+U+rVV10 (U = 1 eV on V)", "program": "dft", "known_error": "On oxides and halides with a U in our tests, it told rightly whether a magnet has a net moment or is an antiferromagnet in 158 of 184, missed measured ordered moments by 0.3 μB on average, and gave an order to 10 of 11 that really have none. Its competing phases and elements may have used any of our builds. Put on one zero, their energies agreed within 0.13 meV per atom in nine of ten, but about one magnetic run in fifty ended in another state."}, "notes": ["The moments are spins alone, and a site's is that within a sphere whose radius is about 0.4 of its atom's shortest bond.", "The values with spin–orbit coupling rest on a further run, with no atom moved and the spins started along c. All the others leave it out.", "In our tests on five chlorides and bromides, the gap in r²SCAN with a U was up to 1.5 eV too narrow."], "caution": "Some of these results are doubtful; see the notes after them.", "values": {"magnetic_order": "antiferromagnetic", "kind_of_order_is_decided_in_this_method": true, "net_moment_μB_per_formula_unit": 0.0, "site_moments_μB": {"V": [1.34, -1.34], "I": [0.04, -0.04]}, "with_spin_orbit": {"sizes_of_spin_moments_μB": {"V": 1.43}}, "without_it_on_the_same_k_points": {"sizes_of_spin_moments_μB": {"V": 1.34}}, "list_of_orders": [{"order": "the ground state's order (spins opposed in all of the V–V pairs at 6.85 Å and 1/3 at 8.63 Å)", "energy_meV_per_magnetic_atom": -1.4}, {"order": "spins opposed in all of the V–V pairs at 6.85 Å and all at 8.63 Å", "energy_meV_per_magnetic_atom": -0.8}, {"order": "parallel spins", "energy_meV_per_magnetic_atom": 0}, {"order": "spins opposed in none of the V–V pairs at 6.85 Å and 2/3 at 8.63 Å", "energy_meV_per_magnetic_atom": 0.9}]}, "structure": {"cell": {"a": 14.412, "c": 6.852}, "sites": [["Mg", "3a", 0, 0, 0], ["V", "3b", 0, 0, 0.5], ["I", "18h", 0.0889, 0.9111, 0.2663]], "relaxed_in": "r²SCAN+U+rVV10 (U = 1 eV on V)", "starting_structure": "a calculated one from the Alexandria database"}, "ground_state": {"method": "r²SCAN+U+rVV10", "program": "dft", "energy_above_hull_meV_per_atom": 207}, "notes_on_the_results": {"notes": ["By their coarse meshes of k-points, the list's energies can be several meV off.", "Spins are opposed in all of the V–V pairs at 6.85 Å and in 1/3 at 8.63 Å. The spins form alternating (101) layers, 6.0 Å apart. With its spins parallel, the net moment is 1.00 μB per formula unit, which counts the spin outside the spheres too.", "This is the lowest state found from five collinear starts. The list's distances and energies, per V, are from rougher runs with fewer k-points, on the structure relaxed from parallel spins. With the full k-points, and relaxed only where that promised a gain, this state lies 1.4 meV per V below parallel spins. Relaxing this order promised next to no gain, so its structure is the one to which the parallel start relaxed. The list leaves out the state without moments, which lies at +806.", "The electrons with a U may settle in several states, and this is the lowest that a search found in this cell."]}}